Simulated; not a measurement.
{"formula": "LiBa2TcH6", "space_group": "P-3m1", "property": "band gap under pressure", "method": {"name": "r²SCAN, from cells of slightly less and more volume with the shape and atoms relaxed, at 0 K", "program": "dft", "known_error": "In our tests of r²SCAN on nine mostly stiff crystals without moments, the gap's dE/d ln V was on average 1.0 eV from the measured one and its dE/dP 7 meV per GPa, though a soft crystal's error per GPa can be many times that."}, "notes": ["The remaining notes are on the crystal's structure and ground state.", "The gap in r²SCAN is typically 20 to 30% too narrow, by our tests."], "values": {"gap_slope_with_pressure_meV_per_GPa": 67.1, "gap_slope_with_log_volume_eV": -2.63, "least_direct_gap_slope_with_log_volume_eV": -2.09, "hydrostatic_bulk_modulus_GPa": 39.2}, "structure": {"cell": {"a": 5.602, "c": 4.904}, "sites": [["Li", "1a", 0, 0, 0], ["Ba", "2d", "1/3", "2/3", 0.2525], ["Tc", "1b", 0, 0, 0.5], ["H", "6i", 0.1514, 0.8486, 0.719]], "relaxed_in": "r²SCAN", "starting_structure": "a calculated one from the Alexandria database"}, "ground_state": {"method": "r²SCAN", "program": "dft", "energy_above_hull_meV_per_atom": 0, "band_gap_eV": 1.7, "magnetic_order": "none"}, "notes_on_the_results": {"notes": ["With 2% less and more volume (steps of 0.02 in ln V), and the shape and atoms relaxed, the pressure changes by +0.82 and −0.75 GPa, which is a bulk modulus of 39.2 GPa. Each 1% of volume changes a by 0.29% and c by 0.42%.", "The r²SCAN gap changes by +53 meV when squeezed and by −53 meV when stretched, so dE/d ln V is −2.63 eV and dE/dP is 67.1 meV per GPa.", "The least direct gap changes by +42 meV when squeezed and by −42 meV when stretched, so its dE/d ln V is −2.09 eV and its dE/dP is 53.4 meV per GPa."]}, "run_times": {"this_property": ["r²SCAN relaxation in a fixed cell, 5 runs (10 atoms, 384 k-points): from 5 s to 7 s (both of those: 1 step) on 16 vCPUs (Intel Xeon), summing to 31 s.", "r²SCAN single point with band energies, 3 runs (10 atoms, 80 k-points): from 9 s (bands at 40 k-points) to 9 s (bands at 50 k-points) on 4 vCPUs (Intel Xeon), summing to 27 s.", "Together these used 10 vCPU-minutes."]}}